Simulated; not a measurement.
{"formula": "Ni4CuAl", "space_group": "P-1", "property": "plasma frequency and Fermi velocity", "method": {"name": "r²SCAN", "program": "The DFT code and BoltzTraP2 26.3.1", "known_error": "In our tests on 28 metals, its plasma frequencies missed the measured ones by 13% in the median and were mostly too high, most of all in the magnets Fe and FeSn, at 1.7 and 2.6 times the measured."}, "notes": ["BoltzTraP2 interpolated the bands from 6340 irreducible k-points. The sums over the Fermi surface are at 300 K, without spin–orbit coupling. The plasma frequency is Drude's, unscreened. All electrons are taken to have one mean free path λ, which isn't calculated. Correlations that make electrons heavier are left out.", "These are the figures of the magnetic order that is given, and can change much with that order."], "caution": "The crystal's structure or ground state is in some doubt; see the notes after the results.", "structure": {"cell": {"a": 4.307, "b": 5.57, "c": 6.147, "alpha": 111.25, "beta": 90.96, "gamma": 104.56}, "sites": [["Ni", "2i", 0.044, 0.383, 0.2981], ["Ni", "2i", 0.134, 0.1185, 0.8766], ["Ni", "2i", 0.2001, 0.8715, 0.457], ["Ni", "2i", 0.3712, 0.3691, 0.6294], ["Cu", "2i", 0.2864, 0.6234, 0.0418], ["Al", "2i", 0.4541, 0.1361, 0.2268]], "relaxed_in": "r²SCAN", "starting_structure": "a calculated one from the Alexandria database"}, "values": {"plasma_frequency_eV": 4.35, "rms_fermi_velocity_1e5_m_per_s": 3.21, "resistivity_times_mean_free_path_1e-16_ohm_m2": 10.6, "lowest_plasma_frequency_eV": 4.13, "highest_plasma_frequency_eV": 4.61, "resistivity_times_mean_free_path_along_best_axis_1e-16_ohm_m2": 9.56, "resistivity_times_mean_free_path_along_worst_axis_1e-16_ohm_m2": 12.3, "spin_polarisation_of_current_percent": 62}, "ground_state": {"method": "r²SCAN", "program": "dft", "energy_above_hull_meV_per_atom": 82, "magnetic_order": "ferromagnetic", "kind_of_order_is_decided_in_this_method": false}, "notes_on_the_results": {"notes": ["The plasma frequency is 4.61 eV at 21° from [101], 4.30 at 10° from [11−1] and 4.13 at 19° from [011], with a root mean square of 4.35.", "The resistivity times λ is 9.56 × 10⁻¹⁶ Ω m² at 6° from [101], 10.3 at 20° from [110] and 12.3 at 21° from [1−1−1], with a harmonic mean of 10.6.", "The mean plasma frequency is 3.92 eV for the majority spin and 1.89 eV for the minority spin, which add in squares. In these sums the two spins have 0.24 and 0.54 states per eV and atom, with root-mean-square velocities of 5.19 and 1.67 × 10⁵ m/s. With one relaxation time, the current's spin polarisation is 62%, in favour of the majority spin.", "The remaining notes are on the crystal's structure and ground state.", "The magnetic order is undecided, since the lowest states are too close to rank with confidence. DFT often gives a metal weak moments that the real one lacks, so this one's may not be real."]}, "run_times": {"this_property": ["r²SCAN single point with band energies, 29 runs (12 atoms, 704 k-points, spin-polarised): from 51 s (bands at 309 k-points) to 3.0 min (bands at 373 k-points) on 16 vCPUs, summing to 50 min.", "BoltzTraP2, band interpolation and Boltzmann transport, 3 runs (12 atoms, 18 bands): from 18 s (309 irreducible k-points) to 27 s (2,206 irreducible k-points) on 4 vCPUs (AMD EPYC), summing to 66 s.", "BoltzTraP2, band interpolation and Boltzmann transport (12 atoms, 18 bands, 6,340 irreducible k-points): 88 s on 32 vCPUs (AMD EPYC).", "Together these used 14 vCPU-hours."]}}